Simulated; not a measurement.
{"property": "energy of a planar fault", "host": "ZnO", "host_structure": "wurtzite", "fault": "I2 stacking fault on (0 0 0 1)", "condition": "−3% of normal strain", "series": ["The I2 stacking fault on (0 0 0 1) in wurtzite ZnO, by normal strain"], "definition": "The energy is the excess over the perfect crystal, for each unit of the fault's area. The strain lies along the normal, with the plane's lattice held. Every functional's energy is at r²SCAN's constant normal stress, and counts the work done against that, which is most of the strain's effect, so their agreement on it says little.", "method": "r²SCAN, with plane waves and PAW, in a periodic cell of 40 atoms with no vacuum, and one fault in its 51 Å. The stacking defines the structure, so none was searched for. The atoms and the cell relaxed along the normal, keeping the threefold symmetry. The plane waves faded out smoothly about a cutoff of 540 eV, with Gaussian smearing of 0.01 eV, and energies are taken to zero width. It was relaxed on 8×8×1 (generalised) k-points, and its energy is on 14×14×1 (generalised). The DFT code's search for lower electronic states ran on each final structure, and included magnetic ones. HSE06, PBEsol and LDA repeated it as single points on r²SCAN's structures, at 510, 510 and 510 eV. The structures were scaled by 0.999 for PBEsol and 0.986 for LDA, which brings the pure host to that functional's own volume. HSE06 took the coarser mesh, and its energies add r²SCAN's change from that to the finer one. TASK gave band edges alone. There is no spin–orbit coupling, and no vibration or temperature. Neighbours are listed out to 2.40 Å, or to 1.22 times the nearest one's distance if that is more.", "known_errors": "Against measured intrinsic, I2 and single Shockley faults in 20 semiconductors, the median error was 10% (6 mJ/m²) in r²SCAN, 11% in HSE06, 18% in PBEsol and 29% in LDA. r²SCAN missed by a factor of 1.7 to 4.6 in ZnO, where it was low, and in GaN, InN, BeO, ZnS and ZnSe, where it was high. Other stackings' energies weren't checked. Cells half as long again moved 14 faults' energies by 1.2 mJ/m² (0.5%) on average, and at most by 9 (2.5%). The effect of strain or of carriers hasn't been checked against measurements.", "fault_energy_mJ_per_m2": {"r2SCAN": 87.9, "HSE06": 106, "PBEsol": 69.7, "LDA": 64.2}, "agreement": "The methods agree on the sign. They span 41.8, or 51% of their mean size.", "band_edges": {"about": "These are one-electron levels of the repeated cell, with no exciton. Each shift is from the perfect crystal's edge, aligned by the atoms' potentials midway between faults, and a narrowing over the gap means that the bands overlap. r²SCAN looked for the edges at the crystal's valleys and along lines of the plane's zone, and the other functionals took its best k-points, which are in the cell's first two reciprocal vectors. A share is a level's within 6 Å of a fault's middle, where 25% of the atoms lie. A level that the fault binds weakly or repels depends on the faults' spacing, and on the field that their steps of potential leave between them. A shift away from the gap comes from the repetition, and a lone fault has none. Against 12 measured falls of an exciton's energy at stacking faults, HSE06's narrowing had a median error of 23% (0.03 eV). It was within 15% for six of seven faults in 4H-SiC and 78% too large for the (4,1) fault, and 31 to 52% too small in GaN, ZnO and GaAs. Other boundaries' levels weren't checked. Cells half as long again moved five narrowings by 0.02 eV (14%) on average, and more than doubled 3C-SiC's, which is polar.", "HSE06": {"perfect_gap_eV": 2.648, "narrowing_eV": 0.103, "last_filled_level": {"shift_eV": 0.059, "share_near_a_fault": 0.36, "k_in_the_plane": [0.0, 0.0]}, "first_empty_level": {"shift_eV": -0.044, "share_near_a_fault": 0.38, "k_in_the_plane": [0.0, 0.0]}}, "r2SCAN": {"perfect_gap_eV": 1.337, "narrowing_eV": 0.087, "last_filled_level": {"shift_eV": 0.052, "share_near_a_fault": 0.35, "k_in_the_plane": [0.0, 0.0]}, "first_empty_level": {"shift_eV": -0.035, "share_near_a_fault": 0.34, "k_in_the_plane": [0.0, 0.0]}}, "TASK": {"perfect_gap_eV": 2.303, "narrowing_eV": 0.122, "last_filled_level": {"shift_eV": 0.068, "share_near_a_fault": 0.36, "k_in_the_plane": [0.0, 0.0]}, "first_empty_level": {"shift_eV": -0.054, "share_near_a_fault": 0.41, "k_in_the_plane": [0.0, 0.0]}}, "agreement_on_the_narrowing": "The methods agree on the sign. They span 0.035, or 34% of their mean size."}, "rise_in_an_electron's_potential_energy_across_the_fault_towards_the_cation_face_eV": {"r2SCAN": -0.236, "HSE06": -0.264, "PBEsol": -0.205, "LDA": -0.21}, "at_the_fault_r2SCAN": {"energy_for_each_cell_of_the_plane_meV": 49.7, "area_of_that_cell_ang2": 9.07, "on_the_coarser_mesh_mJ_per_m2": 88.0, "expansion_along_the_normal_ang": 0.035, "layers_by_cubic_or_hexagonal_stacking": "hhhhhhhhhcchhhhhhhhh", "nearest_inequivalent_atoms": [{"element": "O", "height_ang": -5.35, "stacking": "hexagonal", "neighbours_ang": "3 Zn at 1.952, 1 Zn at 1.962", "bader_charge_e": -1.3}, {"element": "Zn", "height_ang": -4.78, "stacking": "hexagonal", "neighbours_ang": "3 O at 1.952, 1 O at 1.962", "bader_charge_e": 1.3}, {"element": "O", "height_ang": -2.82, "stacking": "hexagonal", "neighbours_ang": "3 Zn at 1.953, 1 Zn at 1.962", "bader_charge_e": -1.29}, {"element": "Zn", "height_ang": -2.25, "stacking": "cubic", "neighbours_ang": "3 O at 1.953, 1 O at 1.968", "bader_charge_e": 1.29}, {"element": "O", "height_ang": -0.28, "stacking": "cubic", "neighbours_ang": "3 Zn at 1.953, 1 Zn at 1.968", "bader_charge_e": -1.28}, {"element": "Zn", "height_ang": 0.28, "stacking": "cubic", "neighbours_ang": "3 O at 1.953, 1 O at 1.968", "bader_charge_e": 1.28}, {"element": "O", "height_ang": 2.25, "stacking": "cubic", "neighbours_ang": "3 Zn at 1.952, 1 Zn at 1.968", "bader_charge_e": -1.29}, {"element": "Zn", "height_ang": 2.82, "stacking": "hexagonal", "neighbours_ang": "3 O at 1.952, 1 O at 1.962", "bader_charge_e": 1.29}, {"element": "O", "height_ang": 4.78, "stacking": "hexagonal", "neighbours_ang": "3 Zn at 1.952, 1 Zn at 1.962", "bader_charge_e": -1.3}, {"element": "Zn", "height_ang": 5.35, "stacking": "hexagonal", "neighbours_ang": "3 O at 1.952, 1 O at 1.962", "bader_charge_e": 1.3}]}, "perfect_crystal_r2SCAN": {"space_group": "P6_3mc (186)", "unstrained_cell_to_which_the_indices_refer": {"a_ang": 3.236, "b_ang": 3.236, "c_ang": 5.212, "alpha": 90.0, "beta": 90.0, "gamma": 120.0}, "bulk_modulus_at_fixed_shape_and_sites_GPa": 150, "unstrained_gap_eV": 1.26, "stress_xx_yy_zz_GPa_tension_positive": [-3.8, -3.8, -6.6], "atoms": [{"element": "O", "neighbours_ang": "3 Zn at 1.951, 1 Zn at 1.963", "bader_charge_e": -1.3}, {"element": "Zn", "neighbours_ang": "3 O at 1.951, 1 O at 1.963", "bader_charge_e": 1.3}]}, "structure_r2SCAN": {"space_group": "R3m (160)", "cell_ang": [[3.236, 0.0, 0.0], [1.618, 2.802, 0.0], [-1.618, -0.934, 50.588]], "atoms_ang": ["Zn 0.000 0.000 -0.016", "O 0.000 0.000 1.946", "Zn 1.618 0.934 2.512", "O 1.618 0.934 4.474", "Zn 0.000 0.000 5.041", "O 0.000 0.000 7.003", "Zn 1.618 0.934 7.569", "O 1.618 0.934 9.531", "Zn 0.000 0.000 10.098", "O 0.000 0.000 12.060", "Zn 1.618 0.934 12.627", "O 1.618 0.934 14.589", "Zn 0.000 0.000 15.155", "O 0.000 0.000 17.117", "Zn 1.618 0.934 17.684", "O 1.618 0.934 19.646", "Zn 0.000 0.000 20.212", "O 0.000 0.000 22.174", "Zn 1.618 0.934 22.743", "O 1.618 0.934 24.711", "Zn 3.236 1.868 25.279", "O 3.236 1.868 27.247", "Zn 0.000 0.000 27.814", "O 0.000 0.000 29.776", "Zn 3.236 1.868 30.343", "O 3.236 1.868 32.305", "Zn 0.000 0.000 32.871", "O 0.000 0.000 34.833", "Zn 3.236 1.868 35.400", "O 3.236 1.868 37.362", "Zn 0.000 0.000 37.929", "O 0.000 0.000 39.891", "Zn 3.236 1.868 40.457", "O 3.236 1.868 42.419", "Zn 0.000 0.000 42.986", "O 0.000 0.000 44.948", "Zn 3.236 1.868 45.514", "O 3.236 1.868 47.476", "Zn 0.000 0.000 48.043", "O 0.000 0.000 50.005"]}, "run_times": ["r²SCAN relaxation of the perfect crystal, in the DFT code (4 atoms): 13 s on 8 vCPUs (AMD EPYC).", "r²SCAN relaxation of a fault, with single points of it and of the perfect crystal, in the DFT code (40 atoms): 227 s on 16 vCPUs (AMD EPYC).", "HSE06 single points on r²SCAN's structures, in the DFT code (40 atoms): 635 s on 16 vCPUs (AMD EPYC).", "PBEsol search for the perfect crystal's volume, in the DFT code (4 atoms): 4 s on 8 vCPUs (AMD EPYC).", "PBEsol single points on r²SCAN's structures, in the DFT code (40 atoms): 208 s on 16 vCPUs (AMD EPYC).", "LDA search for the perfect crystal's volume, in the DFT code (4 atoms): 6 s on 8 vCPUs (AMD EPYC).", "LDA single points on r²SCAN's structures, in the DFT code (40 atoms): 420 s on 16 vCPUs (Intel Xeon Platinum 8488C).", "TASK single points on r²SCAN's structures, in the DFT code (40 atoms): 188 s on 16 vCPUs (AMD EPYC)."]}